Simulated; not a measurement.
{"formula": "DyRu2Ge2", "space_group": "I4/mmm", "property": "electric field gradients and quadrupole couplings", "method": {"name": "r²SCAN", "program": "our DFT code", "known_error": "In our tests on 74 crystals, 83 quadrupole couplings of various elements lay typically 10% from the measured ones, and within 25% four times in five, though small ones can be far off."}, "notes": ["The gradients are for atoms at rest. Vzz is the tensor's principal value of largest size. A coupling is the size of eQVzz/h, for the isotope's tabulated quadrupole moment Q (Stone, IAEA, INDC(NDS)-0833, 2021).", "In our tests on five metals of lanthanides with 4f in the core, each relaxed in both codes, our DFT code's and VASP's gradients at atoms other than the lanthanide and Pt differed by up to a quarter, and small ones and their asymmetries by more.", "Any hyperfine field from the 4f moments of Dy is left out.", "The remaining notes are on the crystal's structure and ground state.", "Dy is calculated as trivalent, with its 4f electrons held in the core, so their moment and levels are left out. Its PAW file is pslibrary's, regenerated with an added f projector that was set by agreement with VASP."], "caution": "Some of these results are doubtful; see the notes after them.", "values": {"sites": {"Dy": {"Vzz_1e21_V_per_m2": null}, "Ru": {"Vzz_1e21_V_per_m2": 4.54, "asymmetry": 0.0, "isotope": "101Ru", "quadrupole_coupling_size_MHz": 50.5, "highest_NQR_line_MHz": 15.1}, "Ge": {"Vzz_1e21_V_per_m2": 6.76, "asymmetry": 0.0, "Vzz_axis": "along c (towards a neighbouring Ge)", "isotope": "73Ge", "quadrupole_coupling_size_MHz": 32.0, "highest_NQR_line_MHz": 5.34}}}, "structure": {"cell": {"a": 4.236, "c": 9.78}, "sites": [["Dy", "2a", 0, 0, 0], ["Ru", "4d", 0, 0.5, 0.25], ["Ge", "4e", 0, 0, 0.3692]], "relaxed_in": "r²SCAN", "starting_structure": "a calculated one from the Materials Project"}, "ground_state": {"method": "r²SCAN", "program": "our DFT code", "energy_above_hull_meV_per_atom": 0, "magnetic_order_without_4f_moments": "none"}, "notes_on_the_results": {"notes": ["In 10²¹ V/m², Vzz comes out as −19.2 (asymmetry 0.00) at Dy. That isn't given as a value, since the 4f electrons are frozen as a round shell, which leaves out their own gradient.", "By Löwdin's projections, Ge's p orbital along the axis of Vzz holds 0.91 electrons, and the two across it 1.01 each on average. These counts move charge from anions to cations, so they compare only between sites with like neighbours, and to about 0.03 electron. In our tests an imbalance of under 0.2 electron followed the gradient poorly.", "At Ru, a coarser mesh of k-points may change the gradient by up to a quarter, or by 0.04 × 10²¹ V/m² where it is small."]}, "run_times": {"this_property": ["Our DFT code, r²SCAN single point with electric field gradients, 2 runs (5 atoms): 13 s (2,025 k-points) and 24 s (4,500 k-points) on 4 vCPUs (AMD EPYC).", "Our DFT code, r²SCAN single point (5 atoms, 972 k-points): 14 s on 4 vCPUs (AMD EPYC).", "Together these used 3.4 vCPU-minutes."]}}